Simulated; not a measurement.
{"formula": "YMg4Ga2", "space_group": "P4_2/mnm", "property": "relaxed structure and formation energy", "method": {"name": "r²SCAN", "program": "dft", "known_error": "On alloys and other crystals with few anions or none in our tests, it missed measured formation enthalpies by 0.05 eV per atom and volumes by 1.5% on average. Its competing phases and elements may have used any of our builds. Put on one zero, their energies agreed within 0.13 meV per atom in nine of ten, but about one magnetic run in fifty ended in another state."}, "notes": ["A learned potential took the relaxation's first steps, and DFT finished it. No distortion of lower symmetry was looked for, except any that an order of spins or orbitals brings, so the crystal may be unstable against one.", "The hull is built from a list of measured and predicted phases of these elements, in the same method. Most of those were relaxed by a learned potential and then loosely by DFT, which in a few left the potential's cell as it was.", "In our tests the cohesive energies of 22 transition metals missed by 0.4 eV per atom on average, and a compound carries its elements' errors in proportion.", "The states at the Fermi level are averaged over about 0.1 eV.", "The formation energy is relative to hcp Y (ferromagnetic in r²SCAN, unlike the real metal; the moments lower that metal by about 40 meV per Y atom), hcp Mg and α-Ga."], "structure": {"cell": {"a": 8.351, "c": 4.316}, "sites": [["Y", "2a", 0, 0, 0], ["Mg", "8i", 0.1622, 0.597, 0], ["Ga", "4f", 0.3018, 0.3018, 0]], "relaxed_in": "r²SCAN", "before_relaxation": {"source": "a calculated one from the Alexandria database", "space_group": "P4_2/mnm", "cell": {"a": 8.45, "c": 4.291}, "sites": [["Y", "2a", 0, 0, 0], ["Mg", "8i", 0.1623, 0.5977, 0], ["Ga", "4f", 0.3076, 0.3076, 0]]}}, "values": {"formation_energy_eV_per_atom": -0.285, "energy_above_hull_meV_per_atom": 46, "cohesive_energy_eV_per_atom": 2.66, "band_gap_eV": 0.0, "states_at_fermi_level_per_eV_per_atom": 0.44, "unenhanced_sommerfeld_coefficient_mJ_per_K2_per_mol_of_atoms": 1.04, "density_g_per_cm3": 3.59, "volume_Å3_per_atom": 21.5, "magnetic_order": "none", "dimensions_of_bonding": 3, "is_polar": false, "nearest_neighbours_Å": {"Mg–Ga": 2.73, "Y–Ga": 3.18}, "neighbours": {"Y": "6 Ga (4 at 3.18 and 2 at 3.56 Å) and 12 Mg (4 at 3.63 and 8 at 3.64 Å)", "Mg": "3 Ga (1 at 2.73 and 2 at 2.77 Å), 6 Mg (1 at 2.84, 4 at 3.10 and 1 at 3.16 Å) and 3 Y (1 at 3.63 and 2 at 3.64 Å)", "Ga": "6 Mg (2 at 2.73 and 4 at 2.77 Å) and 3 Y (2 at 3.18 and 1 at 3.56 Å)"}, "lowest_mixture_of_other_formulas": [{"formula": "Mg", "share_of_atoms": 0.571}, {"formula": "YGa2", "space_group": "P6/mmm", "share_of_atoms": 0.429, "formation_energy_eV_per_atom": -0.773, "structure_is_from": "the Materials Project"}], "energy_above_that_mixture_meV_per_atom": 46}, "notes_on_the_results": {"notes": ["Another structure of this formula, one from Alexandria in space group Cmmm, lies 18 meV per atom below the crystal. That structure has a formation energy of −0.303 eV per atom and 21.6 Å³ per atom, and is listed with 7 atoms in its primitive cell. On its own mesh of k-points, that structure's gap is zero in r²SCAN.", "No lower state came from starting with parallel or opposed spins."]}, "run_times": {"relaxation_and_ground_state": ["The learned potential PET-MAD, first guess at the structure, which DFT may not use (14 atoms): 11 s on 4 vCPUs (Intel Xeon).", "r²SCAN single point, 7 runs (14 atoms): from 11 s (108 k-points, light settings) to 29 s (108 k-points, spin-polarised, light settings) on 4 vCPUs (Intel Xeon), summing to 2.6 min.", "r²SCAN single point, 2 runs (28 atoms, spin-polarised, light settings): 28 s (64 k-points) and 38 s (54 k-points) on 16 vCPUs (Intel Xeon).", "r²SCAN relaxation (14 atoms, 160 k-points, 6 steps): 15 s on 16 vCPUs (Intel Xeon).", "r²SCAN single point with band energies (14 atoms, 160 k-points, bands at 103 k-points): 8 s on 16 vCPUs (AMD EPYC).", "Together these used 35 vCPU-minutes."]}}